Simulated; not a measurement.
{"formula": "MnPd", "space_group": "P4/mmm", "property": "relaxed structure and ground state", "method": {"name": "PBE", "program": "dft", "in_general": "The crystal is relaxed with density functional theory in a plane-wave PAW code, using PBE, a GGA functional, with spin. DFT starts from a learned potential's guess (PET-MAD or PET-OMat) where that lies near the starting structure, and from the starting structure too where the guess goes far. A few collinear magnetic orders are tried wherever a moment survives, and the relaxation keeps the starting symmetry unless such an order lowers it. All this is at 0 K, for perfectly ordered crystals, without zero-point energy, spin–orbit coupling, a Hubbard U or long-range dispersion forces."}, "values": {"volume_Å3_per_atom": 14.61, "density_g_per_cm3": 9.17, "formation_energy_eV_per_atom": -0.289, "band_gap_eV": 0.0, "magnetic_order": "antiferromagnetic", "net_spin_moment_μB_per_formula_unit": 0.0, "largest_atomic_spin_moment_μB": 3.78}, "structure": {"cell": {"a": 2.809, "c": 3.704}, "sites": [["Mn", "1a", 0, 0, 0], ["Pd", "1d", 0.5, 0.5, 0.5]], "relaxed_in": "PBE", "starting_structure": "a calculated one from the Materials Project", "before_relaxation": {"space_group": "Pm-3m", "cell": {"a": 3.11}, "sites": [["Mn", "1a", 0, 0, 0], ["Pd", "1b", 0.5, 0.5, 0.5]]}}, "measured": ["Measured at an unlisted temperature: a = 2.877 Å and c = 3.585 Å (Philosophical Magazine, Serie 8 16, 1063, 1967; COD 1522067). The relaxed volume is 1.5% smaller."], "notes_on_the_results": {"notes": ["Relaxed MnPd: space group P4/mmm, 2 atoms in the primitive cell, 14.61 Å³ per atom, 9.17 g/cm³", "The crystal began in space group Pm-3m with 2 atoms in the primitive cell, and lost some of that symmetry.", "Neighbours: Mn has 8 Pd at 2.72 Å and 4 Mn at 2.81 Å [cuboctahedron]. Pd has 8 Mn at 2.72 Å and 4 Pd at 2.81 Å [cuboctahedron].", "Formation energy: −0.289 eV per atom, from α-Mn (space group I-43m, taken as ferrimagnetic, unlike the real metal) and fcc Pd (space group Fm-3m).", "Magnetism: antiferromagnetic, with no net moment. Spins are opposed in all of the Mn–Mn pairs at 2.81 Å and in none at 3.70 Å. The spins form alternating (110) layers, 2.0 Å apart. The moments within atomic spheres, whose radii are about 0.4 of each atom's shortest bond and so grow with it, are Mn ±3.78 μB.", "This is the lowest state found from eight collinear starts. On the structure relaxed from parallel spins, rougher runs with fewer k-points give the states these energies in meV per Mn, by the share of Mn–Mn pairs that are opposed: all at 3.12 Å and none at 4.42 Å, −64; 2/3 at 3.12 Å and half at 4.42 Å, −43; this order (2/3 at 3.12 Å and 2/3 at 4.42 Å), −43; half at 3.12 Å and half at 4.42 Å, −31; parallel, 0. With each relaxed and with the full k-points, this state lies 267 meV per Mn below parallel spins. The order that is lowest in the list was relaxed too, and ended clearly higher. The list leaves out further states, from −30 up.", "This order ends lower than in the list, after a relaxation that strains the crystal by up to 17.1%.", "Band gap (PBE): none, so it is a metal. Its electrons could fill whole bands, but these overlap the next by at least 1.60 eV. The density of states at the Fermi level, averaged over about 0.1 eV, is 0.17 per eV per atom."]}, "run_times": {"this_calculation": ["PBE single point, 10 runs (spin-polarised): from 1 s (2 atoms, 500 k-points) to 20 s (8 atoms, 512 k-points, light settings) on 4 vCPUs, summing to 70 s.", "PBE relaxation, 5 runs (spin-polarised): from 5 s (4 atoms, 9×9×9 k-mesh, 4 steps) to 41 s (4 atoms, 588 k-points, 11 steps) on 4 vCPUs, summing to 81 s.", "PBE relaxation (4 atoms, 3,528 k-points, spin-polarised, 4 steps): 37 s on 16 vCPUs (AMD EPYC).", "PBE single point with band energies (4 atoms, 3,528 k-points, bands at 333 k-points, spin-polarised): 23 s on 4 vCPUs (Intel Xeon).", "Together these used 21 vCPU-minutes."]}}